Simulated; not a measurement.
{"material": "amorphous SiO₂/largely crystalline HfO₂ with an oxide layer of 75% Ti and 25% Tc", "family": "dipole layers between amorphous silica and largely crystalline hafnia", "design": {"dopant": "Tc", "codopant": "Ti", "share": 75}, "added_cations_1e14_per_cm2": {"Tc": 1.81, "Ti": 5.44}, "method": "Learned potentials made this structure. NEP89 quenched the two films, and PET-MAD relaxed them, and then, with every mass set to 25 u, melted the middle of the stack at 5000 K, held it at 3200 K for 4.5 ps, cooled it to 1400 K in 9 ps and then to 100 K, and relaxed it. r²SCAN at 500 eV (PAW, Γ point, dipole correction) then relaxed it for up to 12 steps, towards 0.12 eV/Å. Atoms tagged 0 stayed where the potentials put them, and those tagged 2 moved as one body. The undoped stacks' and crystalline oxides' values were calculated beforehand in the DFT code, with the same PAW files. A threshold shift is the vacuum step of a blank, which is the same stack with a layer of HfO₂, less this stack's. In trials with Tc alone, no chain of bonds joined the silica to the hafnia in 8 of 11 cells. The shift of such a cell is that of two separate faces with the oxide between them, and not of a bonded gate stack.", "check_against_measurements": "This method missed its check: for six elements, differences between mean shifts were 0.32 V off, where 0.25 was allowed and predicting no change gives 0.44. That supports a large change's direction, and not its size. The other quantities are unchecked. No measured shift was compared for Tc. Measured with Ti alone, in other stacks: about +0.25 V for 1 nm of its oxide (Maeng et al., Applied Physics Letters 96, 082905, 2010).", "limits": "There is no silicon channel, gate metal or fixed charge, and the layer was put at the interface by hand. The potentials have no explicit long-range electrostatics. PET-MAD's energies favour large dipoles more than r²SCAN's do, so it probably exaggerates differences between layers. The slab's free faces can set its gap. The melt's height is fixed by an assumed volume for each oxide, which the added thickness mostly repeats.", "note": "This is one small glass. Its step scatters from glass to glass by 0.6 to 1.2 V, depending on the layer, so only the mean of many is a prediction. A state's shares are as the DFT code divides it among the atoms, and another division would give other shares.", "zero_of_the_shifts": "The blank only adds HfO₂ to HfO₂, which should shift nothing, yet its vacuum step lies 0.26 ± 0.05 V from that of the stack with no layer, for an unknown cause. So the zero of these shifts is unsure by about that much, and those from the blank were mostly more negative than the measured ones.", "threshold_shift_of_all_cells_V": {"mean": -0.349, "standard_error": 0.079, "cells": 114, "mean_from_the_stack_with_no_layer": -0.101}, "r2SCAN": {"vacuum_step_hafnia_less_silica_eV": -1.105, "slab_gap_eV": 1.077, "highest_filled_state_shares": {"O": 0.95, "Si": 0.0, "Hf": 0.05, "Ti": 0.0, "Tc": 0.0}, "lowest_empty_state_shares": {"O": 0.46, "Si": 0.0, "Hf": 0.01, "Ti": 0.06, "Tc": 0.47}, "threshold_shift_V": -0.539, "largest_force_left_eV_per_angstrom": 0.275, "dopants": {"Tc": {"effective_coordination_number": 4.2, "oxygen_bond_angstrom": 1.737, "share_of_its_oxygens_on_Si": 0.0, "share_of_its_oxygens_on_Hf": 0.22}, "Ti": {"effective_coordination_number": 4.28, "oxygen_bond_angstrom": 1.86, "share_of_its_oxygens_on_Si": 0.28, "share_of_its_oxygens_on_Hf": 0.48}}, "Si_O_Si_bridges": 43, "oxygens_on_one_Si": 10, "O_O_bonds": 0}, "structure_from_the_learned_potentials": {"cell_angstrom": [10.5, 10.5, 30.0], "elements": "O Si Si O O Si Si O O Si O O Si O O O O O Si O O O O O O O O O Si O O Si O O O Si Si O O O Si O O O Si O O Si O O Si Si Si O Si O O O O Si O O Si Si Si O Si Si O O O O O O Hf O Hf Hf O O O O Hf Hf O Hf O O O O O O Hf Hf O O Hf Hf O O Hf O O Hf Hf O O O O Hf Hf O O Hf O O Hf O O O O O Hf O O Hf O Hf O Hf O O O O Hf O O O Hf O O O O Hf Ti Ti O O O O O O O O O O O Tc Ti O O Ti O O O O O Tc Ti Ti O", "tags": "011101000001011010001111010101010000000011110111101000111001010111011001112211222121221112221211221122122221111211211122121212111222221211221121111111111111111111111111111", "positions_angstrom": [[0.079, 10.281, 7.788], [7.95, 9.755, 16.815], [6.326, 6.344, 10.666], [0.692, 4.101, 9.965], [1.404, 2.57, 7.584], [7.118, 3.577, 9.214], [5.028, 10.358, 7.152], [2.867, 2.865, 5.474], [10.083, 4.404, 7.807], [9.795, 4.608, 6.196], [2.537, 8.238, 8.556], [8.624, 3.759, 9.804], [1.362, 2.436, 5.962], [7.739, 4.399, 13.428], [4.681, 9.704, 11.315], [9.0, 10.304, 5.628], [7.588, 6.442, 11.661], [5.268, 10.115, 8.731], [1.043, 3.939, 8.384], [8.203, 4.44, 5.845], [8.925, 8.975, 9.164], [5.109, 6.092, 11.716], [8.174, 8.704, 15.574], [0.517, 8.031, 10.388], [4.459, 1.349, 6.848], [2.871, 9.863, 13.284], [0.972, 0.906, 5.572], [6.07, 7.817, 9.965], [0.024, 10.211, 6.15], [2.907, 4.614, 12.018], [4.045, 9.175, 6.619], [7.722, 1.188, 10.873], [6.815, 3.069, 7.628], [0.403, 8.743, 5.629], [2.076, 5.134, 7.989], [9.358, 0.05, 8.84], [3.682, 5.298, 8.211], [0.218, 3.483, 5.435], [10.279, 6.094, 5.746], [7.656, 1.917, 5.509], [2.073, 8.333, 10.122], [1.352, 4.274, 19.073], [9.753, 5.067, 11.931], [7.774, 1.648, 12.433], [0.621, 7.326, 6.369], [3.853, 5.253, 9.765], [9.247, 0.93, 10.209], [5.769, 9.434, 10.146], [7.062, 10.223, 10.684], [2.228, 7.192, 6.158], [8.752, 7.197, 15.5], [4.264, 2.882, 6.32], [7.805, 0.562, 6.374], [8.265, 0.832, 7.919], [3.276, 10.362, 11.797], [6.731, 2.239, 10.064], [6.466, 5.064, 9.594], [6.435, 10.212, 6.369], [4.238, 3.925, 7.577], [3.59, 5.847, 11.232], [4.31, 6.599, 7.457], [9.283, 6.241, 9.668], [3.308, 7.849, 7.167], [9.736, 4.808, 10.32], [9.894, 7.68, 9.296], [2.253, 9.842, 10.654], [7.058, 3.302, 6.057], [8.48, 5.668, 12.755], [2.825, 7.249, 11.066], [5.545, 3.432, 5.44], [0.199, 7.421, 7.953], [7.506, 8.936, 18.191], [9.567, 7.19, 20.854], [7.047, 0.455, 20.58], [4.262, 3.698, 23.039], [0.38, 3.701, 24.513], [5.982, 9.27, 20.312], [6.519, 4.672, 16.833], [5.677, 5.453, 22.556], [3.148, 5.448, 22.751], [2.822, 0.197, 24.562], [4.542, 8.956, 18.896], [6.926, 1.947, 24.139], [0.273, 5.42, 20.441], [8.399, 5.448, 22.751], [6.926, 8.946, 24.14], [4.568, 0.945, 14.676], [3.376, 2.321, 19.373], [6.322, 3.008, 15.301], [8.071, 7.196, 24.563], [5.631, 3.701, 24.511], [5.675, 1.951, 22.554], [3.343, 0.297, 18.87], [1.677, 8.946, 24.141], [9.416, 10.46, 16.938], [9.667, 3.686, 20.942], [1.676, 5.447, 24.142], [4.263, 7.198, 23.04], [9.538, 5.52, 18.829], [1.682, 1.422, 15.072], [1.676, 1.947, 24.139], [0.381, 0.201, 24.513], [5.392, 1.011, 18.582], [9.514, 3.698, 23.039], [9.513, 7.2, 23.04], [0.38, 7.202, 24.515], [0.426, 1.952, 22.556], [10.151, 8.262, 18.529], [9.723, 0.045, 20.897], [9.862, 3.653, 17.99], [5.58, 5.574, 20.401], [3.149, 8.947, 22.751], [3.587, 0.561, 16.882], [5.364, 1.558, 16.569], [8.072, 0.197, 24.562], [4.647, 3.842, 20.951], [8.197, 7.076, 18.81], [1.577, 6.963, 20.453], [2.821, 7.195, 24.564], [3.148, 1.95, 22.75], [6.667, 5.574, 18.683], [8.398, 8.948, 22.751], [3.139, 7.507, 19.325], [2.822, 3.697, 24.565], [4.458, 7.196, 20.925], [9.512, 0.199, 23.038], [1.382, 9.646, 16.096], [5.449, 2.016, 20.35], [4.974, 3.495, 17.515], [4.262, 0.199, 23.038], [5.63, 0.202, 24.512], [0.428, 5.452, 22.557], [8.399, 1.949, 22.749], [5.63, 7.201, 24.515], [0.286, 8.872, 20.411], [0.427, 8.951, 22.555], [1.388, 0.786, 18.281], [4.412, 0.187, 20.887], [6.927, 5.447, 24.141], [5.677, 8.951, 22.556], [2.118, 9.317, 19.724], [7.092, 3.08, 20.129], [8.072, 3.697, 24.564], [8.637, 1.849, 20.467], [3.162, 10.461, 15.017], [0.538, 0.748, 16.781], [5.822, 7.773, 13.733], [2.246, 7.302, 17.527], [8.198, 3.743, 17.036], [3.32, 6.659, 13.902], [9.465, 1.953, 18.748], [0.323, 2.715, 16.506], [8.761, 6.659, 13.983], [3.22, 1.494, 11.796], [10.32, 7.105, 15.94], [6.865, 0.33, 16.374], [3.315, 3.258, 14.383], [1.744, 3.28, 15.288], [3.159, 3.917, 18.528], [4.056, 8.731, 15.605], [7.898, 6.413, 16.648], [3.671, 3.062, 12.584], [5.233, 6.037, 15.837], [3.925, 5.531, 19.064], [5.423, 3.211, 12.504], [6.93, 7.435, 20.347], [2.468, 4.098, 16.689], [4.606, 7.297, 14.775], [6.857, 2.869, 13.529], [0.792, 8.152, 17.019], [0.787, 4.205, 14.309]]}, "structure_after_r2SCAN": {"cell_angstrom": [10.5, 10.5, 30.0], "elements": "O Si Si O O Si Si O O Si O O Si O O O O O Si O O O O O O O O O Si O O Si O O O Si Si O O O Si O O O Si O O Si O O Si Si Si O Si O O O O Si O O Si Si Si O Si Si O O O O O O Hf O Hf Hf O O O O Hf Hf O Hf O O O O O O Hf Hf O O Hf Hf O O Hf O O Hf Hf O O O O Hf Hf O O Hf O O Hf O O O O O Hf O O Hf O Hf O Hf O O O O Hf O O O Hf O O O O Hf Ti Ti O O O O O O O O O O O Tc Ti O O Ti O O O O O Tc Ti Ti O", "tags": "011101000001011010001111010101010000000011110111101000111001010111011001112211222121221112221211221122122221111211211122121212111222221211221121111111111111111111111111111", "positions_angstrom": [[0.079, 10.281, 7.788], [8.483, 9.541, 16.847], [6.386, 6.33, 10.647], [0.716, 4.068, 9.961], [1.404, 2.57, 7.584], [7.135, 3.568, 9.205], [5.028, 10.358, 7.152], [2.867, 2.865, 5.474], [10.083, 4.404, 7.807], [9.795, 4.608, 6.196], [2.537, 8.238, 8.556], [8.643, 3.75, 9.782], [1.362, 2.436, 5.962], [7.824, 4.339, 13.461], [4.775, 9.581, 11.299], [9.0, 10.304, 5.628], [7.629, 6.34, 11.67], [5.268, 10.115, 8.731], [1.043, 3.939, 8.384], [8.203, 4.44, 5.845], [8.923, 8.974, 9.153], [5.134, 6.143, 11.666], [8.37, 8.518, 15.579], [0.528, 8.105, 10.373], [4.459, 1.349, 6.848], [3.15, 9.884, 13.347], [0.972, 0.906, 5.572], [6.194, 7.796, 9.915], [0.024, 10.211, 6.15], [2.972, 4.612, 12.042], [4.045, 9.175, 6.619], [7.759, 1.184, 10.855], [6.815, 3.069, 7.628], [0.403, 8.743, 5.629], [2.076, 5.134, 7.989], [9.358, 0.05, 8.84], [3.682, 5.298, 8.211], [0.218, 3.483, 5.435], [10.279, 6.094, 5.746], [7.656, 1.917, 5.509], [2.096, 8.341, 10.132], [2.131, 3.988, 19.254], [9.807, 4.971, 11.913], [7.833, 1.61, 12.423], [0.621, 7.326, 6.369], [3.861, 5.206, 9.765], [9.282, 0.944, 10.198], [5.841, 9.4, 10.102], [7.108, 10.223, 10.647], [2.228, 7.192, 6.158], [9.09, 7.076, 15.454], [4.264, 2.882, 6.32], [7.805, 0.562, 6.374], [8.265, 0.832, 7.919], [3.426, 10.31, 11.815], [6.755, 2.236, 10.069], [6.483, 5.05, 9.58], [6.435, 10.212, 6.369], [4.238, 3.925, 7.577], [3.619, 5.846, 11.217], [4.31, 6.599, 7.457], [9.341, 6.244, 9.703], [3.308, 7.849, 7.167], [9.765, 4.782, 10.302], [9.911, 7.694, 9.3], [2.33, 9.818, 10.73], [7.058, 3.302, 6.057], [8.563, 5.59, 12.746], [2.806, 7.215, 11.063], [5.545, 3.432, 5.44], [0.199, 7.421, 7.953], [8.014, 8.727, 18.224], [10.054, 6.848, 20.768], [7.591, 0.15, 20.576], [4.766, 3.37, 22.939], [0.884, 3.372, 24.414], [6.499, 9.02, 20.107], [6.983, 4.464, 16.875], [6.182, 5.125, 22.456], [3.652, 5.12, 22.651], [3.326, -0.132, 24.462], [5.006, 8.603, 18.738], [7.43, 1.619, 24.04], [0.844, 5.11, 20.371], [8.903, 5.12, 22.652], [7.431, 8.618, 24.04], [5.163, 0.733, 14.714], [3.96, 1.868, 19.466], [6.564, 2.916, 15.343], [8.575, 6.868, 24.463], [6.135, 3.373, 24.412], [6.179, 1.622, 22.454], [3.854, -0.056, 18.843], [2.181, 8.617, 24.041], [10.081, 9.901, 16.863], [10.217, 3.335, 20.718], [2.18, 5.118, 24.042], [4.767, 6.87, 22.941], [10.187, 5.255, 18.708], [2.166, 1.313, 15.232], [2.18, 1.619, 24.04], [0.885, -0.128, 24.413], [5.982, 0.508, 18.596], [10.018, 3.37, 22.94], [10.017, 6.871, 22.94], [0.884, 6.874, 24.416], [0.93, 1.623, 22.456], [10.616, 7.958, 18.516], [10.267, -0.286, 20.8], [10.13, 3.345, 18.031], [6.148, 5.394, 20.326], [3.653, 8.619, 22.652], [4.12, 0.457, 16.904], [5.947, 1.317, 16.636], [8.576, -0.132, 24.462], [5.066, 3.613, 20.701], [8.788, 6.821, 18.803], [2.095, 6.683, 20.383], [3.325, 6.866, 24.464], [3.652, 1.621, 22.65], [7.38, 5.218, 18.728], [8.902, 8.62, 22.652], [3.626, 7.17, 19.167], [3.326, 3.369, 24.465], [4.927, 6.917, 20.84], [10.016, -0.13, 22.938], [2.015, 9.534, 16.163], [6.021, 1.682, 20.262], [5.678, 3.121, 17.774], [4.766, -0.13, 22.939], [6.134, -0.126, 24.412], [0.932, 5.124, 22.457], [8.903, 1.621, 22.65], [6.134, 6.873, 24.415], [0.827, 8.533, 20.356], [0.931, 8.623, 22.456], [1.889, 0.585, 18.323], [4.941, -0.187, 20.804], [7.431, 5.118, 24.041], [6.181, 8.623, 22.457], [2.606, 9.002, 19.604], [7.656, 2.74, 20.071], [8.576, 3.368, 24.464], [9.189, 1.461, 20.369], [3.676, 10.345, 15.071], [1.026, 0.576, 16.855], [6.192, 7.428, 13.761], [2.599, 7.061, 17.421], [8.668, 3.49, 16.848], [3.671, 6.457, 14.058], [9.825, 1.497, 18.541], [0.853, 2.582, 16.657], [8.979, 6.561, 13.939], [3.428, 1.447, 11.751], [10.683, 7.148, 15.767], [7.615, 0.318, 16.477], [3.633, 3.098, 14.317], [2.335, 3.164, 15.544], [3.888, 3.601, 18.919], [4.55, 8.595, 15.613], [8.39, 6.198, 16.644], [3.817, 3.056, 12.466], [5.632, 5.852, 15.984], [4.642, 5.367, 18.868], [5.555, 3.264, 12.469], [7.418, 7.176, 20.262], [3.218, 3.736, 16.905], [5.002, 7.08, 14.874], [6.951, 2.802, 13.542], [1.19, 8.057, 16.946], [1.37, 4.356, 14.879]]}, "run_times": ["melt and quench of 2 cells with the learned potential PET-MAD, 64 runs (171 atoms): 2,274 to 5,690 s each on 4 vCPUs (AMD EPYC, Intel Xeon).", "r²SCAN relaxation, 128 runs (171 atoms): 137 to 883 s each on 16 vCPUs (AMD EPYC, Intel Xeon).", "HSE06 single point, 3 runs (171 atoms): 1,009 to 1,162 s each on 16 vCPUs (AMD EPYC)."]}